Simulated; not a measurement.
{"formula": "YMgZn", "space_group": "P-62m", "property": "surface energy and work function", "of": {"face": "(1 0 -1 0)", "terminations": ["Mg, with Zn at 0.57 Å beneath it as cut", "YMgZn, with Mg at 1.61 Å beneath it as cut"]}, "method": {"name": "r²SCAN on a slab", "program": "dft", "known_error": "In our r²SCAN tests, work functions were 0.2 eV too low on average and up to 0.7 (37 faces of 16 crystals), and five elements' mean surface energies within 21% of measurement; compounds' are untested."}, "notes": ["The surface stress is rough: in our test on one face of a metal, it went from 0.8 to 1.9 N/m with the mesh and the thickness.", "The slab's two sides differ, so its energy and stress are their means, and any pair of numbers is in the order of the terminations.", "The slab is bare and stoichiometric. A learned potential (PET-OMat) chose its cut and starting positions, from which r²SCAN relaxed it, with its middle held. A reconstruction may have been missed, and no other thickness was tried."], "structure": {"cell": {"a": 7.584, "c": 4.088}, "sites": [["Y", "3f", 0.4134, 0, 0], ["Mg", "3g", 0.7541, 0, 0.5], ["Zn", "1a", 0, 0, 0], ["Zn", "2d", "1/3", "2/3", 0.5]], "relaxed_in": "r²SCAN", "starting_structure": "a calculated one from the Materials Project", "slab": {"atoms": 18, "thickness_A": 13.1, "surface_cell": {"a": 4.09, "b": 7.58, "gamma": 90.0}}}, "values": {"mean_surface_energy_J_per_m2": 1.27, "work_function_eV": [3.66, 3.51], "mean_tensile_surface_stress_averaged_over_directions_N_per_m": 0.4, "outer_atoms_move_out_from_slab_middle_A": [{"Mg": 0.03}, {"Y": -0.18, "Mg": -0.03, "Zn": -0.13}]}, "ground_state": {"method": "r²SCAN", "program": "dft", "energy_above_hull_meV_per_atom": 0, "magnetic_order": "none"}, "notes_on_the_results": {"notes": ["The cut breaks 12.9 Y–Mg (3.41 Å), 9.7 Mg–Zn (2.77 to 2.92 Å), 9.7 Y–Zn (3.07 to 3.14 Å) and 6.5 Mg–Mg (3.23 Å) bonds per nm², for the two new faces together.", "Another cut of this face gives 1.25 J/m², as the mean of its two sides.", "Another cut of this face gives 1.33 J/m²."]}, "run_times": {"this_property": ["The learned potential PET-OMat, first guess at the structure, which DFT may not use (9 atoms): 9 s on 4 vCPUs (Intel Xeon).", "The learned potential PET-OMat, screening and relaxations of candidate slabs, 4 runs (at most 112 atoms): from 22 s (1 face) to 2.5 min (10 faces) on 16 vCPUs, summing to 4.5 min.", "r²SCAN relaxation in a fixed cell, 6 runs (cell with vacuum): from 25 s (18 atoms, 45 k-points, 3 steps) to 2.8 min (54 atoms, 18 k-points, 4 steps) on 16 vCPUs (AMD EPYC), summing to 5.4 min.", "r²SCAN single point, 7 runs: from 29 s (27 atoms, 64 k-points, cell with vacuum) to 2.8 min (54 atoms, 42 k-points, cell with vacuum) on 16 vCPUs (AMD EPYC), summing to 7.1 min.", "r²SCAN single point, 3 runs (9 atoms): from 34 s (1,024 k-points) to 2.0 min (1,260 k-points) on 4 vCPUs (AMD EPYC), summing to 4.4 min.", "Together these used 4.8 vCPU-hours.", "These runs were for 6 cuts of its faces together."]}}